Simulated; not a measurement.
{"formula": "Pd2Te3", "space_group": "R-3", "property": "relaxed structure and formation energy", "method": {"name": "r²SCAN", "program": "dft", "known_error": "On compounds other than oxides and halides in our tests, it missed measured formation enthalpies by 0.06 eV per atom and volumes by 1.6% on average. Its competing phases and elements may have used any of our builds. Put on one zero, their energies agreed within 0.13 meV per atom in nine of ten, but about one magnetic run in fifty ended in another state."}, "notes": ["A learned potential took the relaxation's first steps, and DFT finished it. No distortion of lower symmetry was looked for, except any that an order of spins or orbitals brings, so the crystal may be unstable against one.", "The values with spin–orbit coupling rest on a further run, with no atom moved. All the others leave it out.", "The hull is built from a list of measured and predicted phases of these elements, in the same method. Most of those were relaxed by a learned potential and then loosely by DFT, which in a few left the potential's cell as it was.", "In our tests the cohesive energies of 22 transition metals missed by 0.4 eV per atom on average, and a compound carries its elements' errors in proportion.", "The states at the Fermi level are averaged over about 0.1 eV.", "A label such as Pd1 counts that element's sites, in the structure's order.", "The formation energy is relative to fcc Pd (ferromagnetic in r²SCAN, unlike the real metal; the moments lower that metal by about 10 meV per Pd atom) and trigonal Te."], "structure": {"cell": {"a": 7.103, "c": 16.859}, "sites": [["Pd", "3a", 0, 0, 0], ["Pd", "3b", 0, 0, 0.5], ["Pd", "6c", 0, 0, 0.1699], ["Te", "18f", 0.0019, 0.3377, 0.0849]], "relaxed_in": "r²SCAN", "before_relaxation": {"source": "a calculated one from the Open Quantum Materials Database", "space_group": "R-3", "cell": {"a": 7.133, "c": 16.709}, "sites": [["Pd", "3a", 0, 0, 0], ["Pd", "3b", 0, 0, 0.5], ["Pd", "6c", 0, 0, 0.1707], ["Te", "18f", 0.0023, 0.3402, 0.0837]]}}, "values": {"formation_energy_eV_per_atom": -0.329, "energy_above_hull_meV_per_atom": 21, "cohesive_energy_eV_per_atom": 3.33, "band_gap_eV": 0.0, "states_at_fermi_level_per_eV_per_atom": 0.53, "unenhanced_sommerfeld_coefficient_mJ_per_K2_per_mol_of_atoms": 1.25, "density_g_per_cm3": 8.06, "volume_Å3_per_atom": 24.56, "magnetic_order": "none", "formation_energy_with_spin_orbit_eV_per_atom": -0.326, "band_gap_with_spin_orbit_eV": 0.0, "states_at_fermi_level_with_spin_orbit_per_eV_per_atom": 0.53, "dimensions_of_bonding": 3, "is_polar": false, "nearest_neighbours_Å": {"Pd–Te": 2.71}, "neighbours": {"Pd1": "6 Te at 2.79 Å and 2 Pd at 2.86 Å [PdTe₆ octahedron, angles 84 to 96°]", "Pd2": "6 Te at 2.72 Å [PdTe₆ octahedron, angles 83 to 97°]", "Pd3": "6 Te (3 at 2.71 and 3 at 2.79 Å) and 1 Pd at 2.86 Å [PdTe₆ octahedron, angles 82 to 98°]", "Te": "4 Pd (1 at 2.71, 1 at 2.72 and 2 at 2.79 Å)"}, "lowest_mixture_of_other_formulas": [{"formula": "PdTe2", "space_group": "P-3m1", "share_of_atoms": 0.75, "formation_energy_eV_per_atom": -0.334, "structure_is_from": "the Materials Project"}, {"formula": "Pd3Te2", "space_group": "R32", "share_of_atoms": 0.25, "formation_energy_eV_per_atom": -0.398, "structure_is_from": "OQMD"}], "energy_above_that_mixture_meV_per_atom": 21}, "notes_on_the_results": {"notes": ["Through its 6 Te, Pd1 shares faces with 2 Pd, and corners with 12 Pd (Pd–Te–Pd 128 to 129°). Through its 6 Te, Pd2 shares edges with 6 Pd, and corners with 6 Pd (Pd–Te–Pd 129°). Through its 6 Te, Pd3 shares a face with 1 Pd, edges with 6 Pd, and corners with 3 Pd (Pd–Te–Pd 128°).", "Another structure of this formula, one from OQMD in space group P-3m1, lies 4 meV per atom below the crystal, which counts as a tie, and its volume is about 4% smaller.", "No lower state came from starting with parallel or opposed spins."]}, "run_times": {"relaxation_and_ground_state": ["The learned potential PET-MAD, first guess at the structure, which DFT may not use (10 atoms): 12 s on 4 vCPUs (AMD EPYC).", "r²SCAN single point, 11 runs (10 atoms): from 12 s (5×5×5 k-mesh, light settings) to 31 s (5×5×5 k-mesh, spin-polarised, light settings) on 4 vCPUs (AMD EPYC), summing to 3.8 min.", "r²SCAN single point, 2 runs: 7 s (10 atoms, 7×7×7 k-mesh) and 24 s (20 atoms, 108 k-points, spin-polarised, light settings) on 16 vCPUs (AMD EPYC).", "r²SCAN relaxation (10 atoms, 162 k-points, 5 steps): 9 s on 16 vCPUs (AMD EPYC).", "r²SCAN single point with band energies (10 atoms, 6×6×6 k-mesh, bands at 172 k-points): 11 s on 16 vCPUs (AMD EPYC).", "r²SCAN single point with density of states (10 atoms, 80 k-points, 640-point k-mesh for the density of states): 9 s on 16 vCPUs (AMD EPYC).", "r²SCAN+SOC single point with density of states (10 atoms, 80 k-points, 640-point k-mesh for the density of states): 28 s on 16 vCPUs (AMD EPYC).", "Together these used 39 vCPU-minutes."]}}